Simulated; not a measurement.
{"material": "amorphous SiO₂/largely crystalline HfO₂ with an oxide layer of 75% Zr and 25% Ca", "family": "dipole layers between amorphous silica and largely crystalline hafnia", "design": {"dopant": "Zr", "codopant": "Ca", "share": 25}, "added_cations_1e14_per_cm2": {"Ca": 1.81, "Zr": 5.44}, "method": "Learned potentials made this structure. NEP89 quenched the two films, and PET-MAD relaxed them, and then, with every mass set to 25 u, melted the middle of the stack at 5000 K, held it at 3200 K for 4.5 ps, cooled it to 1400 K in 9 ps and then to 100 K, and relaxed it. r²SCAN at 500 eV (PAW, Γ point, dipole correction) then relaxed it for up to 12 steps, towards 0.12 eV/Å. Atoms tagged 0 stayed where the potentials put them, and those tagged 2 moved as one body. The undoped stacks' and crystalline oxides' values were calculated beforehand in the DFT code, with the same PAW files. A threshold shift is the vacuum step of a blank, which is the same stack with a layer of HfO₂, less this stack's.", "check_against_measurements": "This method missed its check: for six elements, differences between mean shifts were 0.32 V off, where 0.25 was allowed and predicting no change gives 0.44. That supports a large change's direction, and not its size. The other quantities are unchecked. No measured shift was compared for Ca. No measured shift was compared for Zr.", "limits": "There is no silicon channel, gate metal or fixed charge, and the layer was put at the interface by hand. The potentials have no explicit long-range electrostatics. PET-MAD's energies favour large dipoles more than r²SCAN's do, so it probably exaggerates differences between layers. The slab's free faces can set its gap. The melt's height is fixed by an assumed volume for each oxide, which the added thickness mostly repeats.", "note": "This is one small glass. Its step scatters from glass to glass by 0.6 to 1.2 V, depending on the layer, so only the mean of many is a prediction. A state's shares are as the DFT code divides it among the atoms, and another division would give other shares.", "zero_of_the_shifts": "The blank only adds HfO₂ to HfO₂, which should shift nothing, yet its vacuum step lies 0.26 ± 0.05 V from that of the stack with no layer, for an unknown cause. So the zero of these shifts is unsure by about that much, and those from the blank were mostly more negative than the measured ones.", "threshold_shift_of_all_cells_V": {"mean": -0.308, "standard_error": 0.065, "cells": 126, "mean_from_the_stack_with_no_layer": -0.053}, "r2SCAN": {"vacuum_step_hafnia_less_silica_eV": -0.95, "slab_gap_eV": 3.799, "highest_filled_state_shares": {"O": 0.93, "Si": 0.0, "Hf": 0.04, "Zr": 0.01, "Ca": 0.02}, "lowest_empty_state_shares": {"O": 0.35, "Si": 0.01, "Hf": 0.16, "Zr": 0.48, "Ca": 0.0}, "threshold_shift_V": 0.153, "largest_force_left_eV_per_angstrom": 0.099, "dopants": {"Ca": {"effective_coordination_number": 4.35, "oxygen_bond_angstrom": 2.272, "share_of_its_oxygens_on_Si": 0.22, "share_of_its_oxygens_on_Hf": 0.67}, "Zr": {"effective_coordination_number": 5.62, "oxygen_bond_angstrom": 2.105, "share_of_its_oxygens_on_Si": 0.3, "share_of_its_oxygens_on_Hf": 0.67}}, "Si_O_Si_bridges": 44, "oxygens_on_one_Si": 8, "O_O_bonds": 0}, "structure_from_the_learned_potentials": {"cell_angstrom": [10.5, 10.5, 29.0], "elements": "O Si O O Si O O O Si O O O Si Si O O Si O O Si Si Si O O O O O O O Si Si O O Si O Si Si O Si O O O O O O O Si O O Si O Si O Si O Si O O O Si O O O Si O O Si Si O O O O O O Hf O O Hf O Hf O Hf O O Hf O O O O O O Hf O O Hf Hf O O Hf O Hf O O O O O O Hf Hf Hf O Hf O Hf Hf O Hf O O O O Hf O O O Hf Hf O O Hf O O O Hf O O Hf O O O Hf O O O O O O Zr O Ca Zr O Zr O Zr Zr O O O O Ca O O Zr O O", "tags": "1110100111100111100000000110110111001101000010001111101001101001000010112221222212112121221121211111221121111122211211221122122112221211122212211111111111111111111111", "positions_angstrom": [[0.788, 9.383, 11.94], [10.283, 0.061, 11.516], [5.973, 6.152, 9.234], [5.727, 4.44, 7.468], [4.807, 8.713, 11.6], [9.86, 3.636, 6.069], [4.069, 10.345, 7.807], [7.772, 7.692, 10.601], [2.161, 3.944, 13.279], [6.923, 3.869, 9.866], [6.785, 5.665, 15.659], [3.89, 1.062, 5.465], [5.192, 7.603, 6.253], [6.034, 0.998, 11.006], [0.814, 5.035, 10.223], [3.222, 5.78, 9.318], [1.645, 6.187, 9.429], [2.062, 2.992, 5.817], [9.553, 6.292, 6.227], [6.739, 4.906, 8.626], [4.602, 10.347, 6.262], [10.162, 10.208, 6.695], [0.714, 2.523, 8.005], [4.682, 3.587, 5.381], [3.867, 2.398, 7.723], [8.214, 8.093, 13.254], [2.59, 0.942, 12.82], [0.279, 1.008, 5.897], [8.904, 2.316, 9.167], [8.52, 8.695, 9.56], [3.622, 2.554, 6.104], [1.636, 7.596, 10.235], [4.966, 1.762, 11.952], [8.225, 7.001, 12.0], [6.201, 0.14, 6.43], [4.479, 6.776, 9.096], [1.91, 8.296, 11.68], [0.396, 1.231, 10.498], [4.22, 1.172, 8.749], [3.226, 1.331, 10.082], [7.399, 4.626, 5.493], [4.439, 8.884, 5.555], [8.222, 4.952, 7.94], [5.248, 6.187, 5.458], [5.697, 1.215, 9.423], [1.017, 6.368, 7.934], [5.783, 4.693, 5.876], [9.318, 7.638, 8.562], [7.164, 5.943, 12.613], [10.337, 4.901, 11.514], [3.272, 9.17, 11.782], [3.363, 1.783, 11.673], [9.965, 0.723, 12.941], [8.778, 4.847, 6.393], [5.886, 9.925, 11.38], [7.301, 9.563, 6.932], [8.658, 9.953, 6.154], [0.714, 4.5, 12.821], [9.688, 6.346, 11.788], [10.303, 7.266, 7.318], [7.47, 1.719, 11.315], [10.142, 0.188, 8.249], [4.367, 7.405, 7.623], [8.12, 2.948, 10.424], [7.586, 9.566, 8.535], [0.325, 8.695, 6.664], [10.347, 1.604, 9.016], [0.586, 2.57, 6.389], [9.184, 3.777, 11.323], [6.732, 8.081, 6.53], [9.19, 9.777, 10.576], [4.641, 7.888, 10.234], [8.722, 9.49, 21.605], [5.222, 6.768, 21.804], [1.723, 8.242, 23.19], [7.001, 0.116, 19.848], [3.464, 1.846, 23.614], [10.469, 0.405, 22.084], [5.215, 4.238, 21.607], [10.469, 5.654, 22.091], [4.495, 3.296, 17.335], [5.224, 8.241, 23.194], [10.446, 2.942, 19.738], [2.876, 5.069, 14.23], [6.97, 0.404, 22.091], [10.432, 0.145, 19.914], [6.968, 1.843, 23.619], [0.137, 8.219, 19.221], [10.472, 9.537, 23.557], [1.72, 6.767, 21.802], [6.19, 8.348, 15.83], [8.73, 4.272, 19.499], [1.719, 1.518, 21.798], [3.194, 2.95, 19.687], [8.716, 2.99, 23.195], [1.818, 9.462, 19.471], [3.468, 8.128, 19.953], [5.442, 2.075, 19.279], [5.214, 4.088, 19.374], [9.643, 3.523, 17.444], [1.716, 2.99, 23.191], [6.975, 9.537, 23.567], [3.294, 0.635, 15.936], [6.948, 5.131, 20.066], [3.472, 7.098, 23.614], [8.438, 5.681, 17.852], [3.563, 0.172, 19.911], [5.232, 9.408, 19.546], [10.271, 6.701, 17.941], [3.938, 9.156, 16.326], [10.469, 1.843, 23.615], [3.47, 5.654, 22.089], [8.721, 6.768, 21.803], [1.67, 4.189, 19.445], [3.514, 6.826, 18.436], [8.719, 1.521, 21.802], [6.83, 7.229, 17.491], [2.246, 9.029, 14.933], [3.474, 9.54, 23.565], [10.473, 7.095, 23.618], [7.292, 3.346, 18.344], [8.745, 9.374, 19.31], [5.227, 9.488, 21.609], [5.22, 1.517, 21.805], [3.529, 5.384, 19.932], [8.723, 8.241, 23.192], [6.969, 5.653, 22.092], [10.308, 5.557, 19.785], [5.132, 0.125, 17.671], [3.469, 0.404, 22.088], [6.96, 4.286, 23.568], [1.726, 9.489, 21.604], [9.23, 3.748, 14.947], [5.216, 2.992, 23.193], [5.296, 5.733, 17.999], [1.726, 5.862, 18.175], [6.786, 1.38, 17.972], [8.711, 4.24, 21.61], [6.974, 7.094, 23.619], [1.717, 4.239, 21.608], [7.893, 4.057, 16.396], [10.462, 4.286, 23.565], [3.465, 4.289, 23.566], [0.478, 6.043, 15.937], [7.16, 2.198, 16.071], [1.635, 3.111, 17.591], [3.613, 6.982, 16.006], [6.642, 7.256, 14.119], [0.224, 1.468, 15.883], [8.764, 1.542, 14.483], [0.527, 3.703, 15.879], [1.859, 7.179, 12.842], [3.574, 1.702, 18.143], [8.775, 8.151, 17.532], [1.796, 0.632, 14.615], [0.028, 1.572, 18.213], [4.989, 8.194, 17.919], [1.742, 0.57, 18.196], [8.698, 0.526, 17.988], [1.813, 2.838, 14.454], [4.562, 4.863, 15.85], [5.182, 7.948, 12.978], [2.944, 3.342, 12.01], [1.98, 6.96, 14.793], [7.009, 8.155, 19.349], [2.508, 8.637, 17.667]]}, "structure_after_r2SCAN": {"cell_angstrom": [10.5, 10.5, 29.0], "elements": "O Si O O Si O O O Si O O O Si Si O O Si O O Si Si Si O O O O O O O Si Si O O Si O Si Si O Si O O O O O O O Si O O Si O Si O Si O Si O O O Si O O O Si O O Si Si O O O O O O Hf O O Hf O Hf O Hf O O Hf O O O O O O Hf O O Hf Hf O O Hf O Hf O O O O O O Hf Hf Hf O Hf O Hf Hf O Hf O O O O Hf O O O Hf Hf O O Hf O O O Hf O O Hf O O O Hf O O O O O O Zr O Ca Zr O Zr O Zr Zr O O O O Ca O O Zr O O", "tags": "1110100111100111100000000110110111001101000010001111101001101001000010112221222212112121221121211111221121111122211211221122122112221211122212211111111111111111111111", "positions_angstrom": [[0.728, 9.34, 11.893], [10.277, 0.052, 11.473], [5.965, 6.138, 9.246], [5.727, 4.44, 7.468], [4.74, 8.79, 11.512], [9.86, 3.636, 6.069], [4.069, 10.345, 7.807], [7.708, 7.738, 10.54], [2.035, 3.95, 13.144], [6.881, 3.837, 9.836], [6.468, 5.689, 15.363], [3.89, 1.062, 5.465], [5.192, 7.603, 6.253], [5.972, 1.053, 11.028], [0.795, 5.117, 10.224], [3.217, 5.8, 9.36], [1.648, 6.236, 9.413], [2.062, 2.992, 5.817], [9.553, 6.292, 6.227], [6.739, 4.906, 8.626], [4.602, 10.347, 6.262], [10.162, 10.208, 6.695], [0.714, 2.523, 8.005], [4.682, 3.587, 5.381], [3.867, 2.398, 7.723], [8.106, 8.115, 13.185], [2.416, 0.98, 12.659], [0.279, 1.008, 5.897], [8.877, 2.265, 9.182], [8.515, 8.706, 9.539], [3.622, 2.554, 6.104], [1.615, 7.726, 10.044], [4.858, 1.812, 11.925], [8.136, 7.038, 11.932], [6.201, 0.14, 6.43], [4.479, 6.776, 9.096], [1.913, 8.36, 11.509], [0.399, 1.238, 10.496], [4.22, 1.172, 8.749], [3.182, 1.333, 10.016], [7.399, 4.626, 5.493], [4.439, 8.884, 5.555], [8.222, 4.952, 7.94], [5.248, 6.187, 5.458], [5.687, 1.234, 9.435], [1.017, 6.368, 7.934], [5.783, 4.693, 5.876], [9.318, 7.638, 8.562], [7.045, 5.98, 12.451], [10.255, 4.974, 11.454], [3.218, 9.315, 11.562], [3.255, 1.82, 11.587], [10.003, 0.699, 12.926], [8.778, 4.847, 6.393], [5.856, 9.986, 11.418], [7.301, 9.563, 6.932], [8.658, 9.953, 6.154], [0.567, 4.55, 12.788], [9.614, 6.415, 11.729], [10.303, 7.266, 7.318], [7.413, 1.77, 11.369], [10.142, 0.188, 8.249], [4.367, 7.405, 7.623], [8.084, 2.946, 10.406], [7.586, 9.566, 8.535], [0.325, 8.695, 6.664], [10.347, 1.604, 9.016], [0.586, 2.57, 6.389], [9.143, 3.824, 11.244], [6.732, 8.081, 6.53], [9.156, 9.81, 10.556], [4.669, 7.951, 10.159], [8.337, 9.575, 21.233], [4.838, 6.852, 21.432], [1.339, 8.326, 22.818], [6.632, 0.216, 19.476], [3.08, 1.93, 23.241], [10.084, 0.49, 21.711], [4.831, 4.323, 21.235], [10.085, 5.739, 21.718], [4.131, 3.368, 17.015], [4.84, 8.325, 22.822], [10.059, 3.023, 19.372], [2.708, 5.106, 14.043], [6.586, 0.488, 21.719], [10.041, 0.228, 19.554], [6.584, 1.928, 23.247], [-0.213, 8.3, 18.864], [10.088, 9.621, 23.185], [1.336, 6.852, 21.43], [5.968, 8.404, 15.596], [8.36, 4.352, 19.136], [1.334, 1.602, 21.426], [2.809, 3.019, 19.343], [8.332, 3.075, 22.822], [1.438, 9.549, 19.111], [3.086, 8.214, 19.608], [5.067, 2.144, 18.929], [4.831, 4.15, 19.028], [9.31, 3.636, 17.071], [1.332, 3.074, 22.819], [6.591, 9.622, 23.195], [2.899, 0.668, 15.687], [6.575, 5.212, 19.688], [3.087, 7.182, 23.241], [8.082, 5.746, 17.496], [3.191, 0.263, 19.535], [4.848, 9.503, 19.189], [9.915, 6.767, 17.607], [3.588, 9.241, 16.016], [10.084, 1.927, 23.243], [3.086, 5.739, 21.716], [8.337, 6.852, 21.431], [1.3, 4.253, 19.077], [3.151, 6.904, 18.101], [8.335, 1.605, 21.429], [6.491, 7.28, 17.263], [1.902, 9.061, 14.612], [3.09, 9.624, 23.193], [10.089, 7.179, 23.246], [6.958, 3.386, 17.989], [8.394, 9.465, 18.957], [4.843, 9.572, 21.236], [4.836, 1.601, 21.433], [3.151, 5.45, 19.568], [8.339, 8.326, 22.819], [6.585, 5.737, 21.72], [9.929, 5.646, 19.422], [4.778, 0.191, 17.31], [3.085, 0.488, 21.716], [6.575, 4.37, 23.196], [1.342, 9.573, 21.232], [8.878, 3.754, 14.579], [4.832, 3.076, 22.821], [4.932, 5.807, 17.678], [1.36, 5.959, 17.831], [6.414, 1.446, 17.631], [8.326, 4.324, 21.238], [6.589, 7.178, 23.247], [1.332, 4.323, 21.236], [7.566, 4.078, 16.045], [10.077, 4.37, 23.192], [3.081, 4.373, 23.193], [0.149, 6.061, 15.581], [6.808, 2.238, 15.712], [1.268, 3.193, 17.24], [3.29, 7.052, 15.734], [6.461, 7.283, 13.965], [-0.164, 1.544, 15.579], [8.406, 1.543, 14.177], [0.179, 3.796, 15.515], [1.949, 7.136, 12.542], [3.189, 1.767, 17.788], [8.418, 8.215, 17.22], [1.386, 0.663, 14.338], [-0.353, 1.657, 17.838], [4.632, 8.264, 17.6], [1.35, 0.661, 17.859], [8.333, 0.589, 17.611], [1.622, 2.848, 14.283], [4.298, 4.938, 15.587], [4.971, 7.984, 12.881], [2.807, 3.385, 11.853], [1.714, 7.001, 14.509], [6.645, 8.255, 19.049], [2.151, 8.735, 17.325]]}, "run_times": ["melt and quench of 2 cells with the learned potential PET-MAD, 64 runs (166 atoms): 1,982 to 6,646 s each on 4 vCPUs (AMD EPYC, Intel Xeon).", "r²SCAN relaxation, 126 runs (166 atoms): 110 to 870 s each on 16 vCPUs (AMD EPYC, Intel Xeon).", "HSE06 single point, 4 runs (166 atoms): 451 to 991 s each on 16 vCPUs (AMD EPYC, Intel Xeon)."]}